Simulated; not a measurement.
{"formula": "PbVO3", "space_group": "Pm-3m", "property": "orbital make-up of the electronic states", "method": {"name": "r²SCAN+U (U = 1 eV on V), with Löwdin's projections of the states", "program": "our DFT code", "known_error": "In our tests on eleven compounds of Cr to Ni, VASP's U, which acts on other orbitals than our DFT code's, gave the d states 1 to 9 points more of the valence edge, in one made the lowest empty state another band's, and moved the d states' centre up by up to 0.4 eV and the anion's p down by up to 0.6 in the five where those were compared, while another choice of orbitals often changes a share by 10 to 60% of itself."}, "notes": ["Our DFT code projects the states on free atoms' orbitals, made orthogonal by Löwdin's method, and our own script averages over energy, so counts and shares are approximate.", "A shell's centre is the mean energy of the middle 80% of its filled states, over all its element's atoms, and its marks are the means around their 10% and 90% points. Its count includes its share of the bonds, so a formally empty shell has one too.", "What a shell has below the lowest energy that is counted, as in the 2s bands of N, O and F, is left out, so its count can be short.", "Energies are from the Fermi level, and states are counted down to −12 eV, or −17 for Pb 6s. A shell may have gaps between its marks, so its centre is a mean and needn't be a level. Weight in a distant band can pull a mark far out, and the centre too.", "The U lowers the filled states of the shell that it acts on and raises the empty ones, so these figures depend on its size.", "Densities of states are of both spins, and are converged to about 5%, except beside narrow peaks and in dips. Those at the Fermi level are averaged over about 0.1 eV, so beside a steep edge they take in its tail.", "The rest of the states lies in shells that aren't named, such as most elements' outer s, or in no orbital, as between the atoms. Most metals' empty p shells aren't projected on, so their neighbours' counts and shares take in part of that weight.", "These states are calculated without spin–orbit coupling, which would split Pb 6p.", "The remaining notes are on the crystal's structure and ground state.", "A real form can lie above another if it is made at high pressure or temperature. DFT can also misrank two forms, as r²SCAN puts rutile above anatase, and hcp Co above bcc.", "r²SCAN+U can choose the wrong magnetic order, or give one to a crystal that really has none.", "A U can give moments to a compound with one d electron that really has none, as it does the metal SrVO₃, and VO₂, whose ions really pair."], "caution": "The crystal's structure or ground state is in some doubt; see the notes after the results.", "values": {"filled_shells": {"Pb 6s": {"electrons_per_atom": 1.9, "centre_eV": -6.87, "lower_mark_eV": -9.1, "upper_mark_eV": -2.3}, "Pb 6p": {"electrons_per_atom": 0.8, "centre_eV": -5.17, "lower_mark_eV": -6.8, "upper_mark_eV": -2.8}, "V 3d": {"electrons_per_atom": 3.0, "centre_eV": -4.03, "lower_mark_eV": -6.7, "upper_mark_eV": -0.4}, "O 2p": {"electrons_per_atom": 4.9, "centre_eV": -4.24, "lower_mark_eV": -6.6, "upper_mark_eV": -2.3}}, "states_at_the_fermi_level_per_eV_per_atom": 0.3, "mean_states_per_eV_per_atom_in_ranges_from_the_fermi_level": {"−1.5 to 0 eV": 0.14, "−0.3 to 0 eV": 0.25, "0 to 0.3 eV": 0.39, "0 to 1.5 eV": 0.33}, "shares_at_the_fermi_level_percent": {"V 3d": 72, "O 2p": 23, "Pb 6p": 3, "the rest": 1}, "states_at_the_fermi_level_per_eV_per_atom_of_its_element": {"Pb 6s": 0.004, "Pb 6p": 0.052, "V 3d": 1.06, "O 2p": 0.12}}, "structure": {"cell": {"a": 3.877}, "sites": [["Pb", "1a", 0, 0, 0], ["V", "1b", 0.5, 0.5, 0.5], ["O", "3c", 0, 0.5, 0.5]], "relaxed_in": "r²SCAN+U (U = 1 eV on V)", "starting_structure": "a calculated one from the Materials Project"}, "ground_state": {"method": "r²SCAN+U", "program": "our DFT code", "energy_above_hull_meV_per_atom": 90, "magnetic_order": "ferromagnetic"}, "notes_on_the_results": {"notes": ["Within 1.5 eV of the Fermi level the density of states, per eV and atom and averaged over about 0.1 eV, is highest (0.79) at +0.40 eV. It stays above half of that from +0.18 to +0.58 eV. Within 1.5 eV of the Fermi level it is lowest (0.050) at −1.45 eV.", "The remaining notes are on the crystal's structure and ground state.", "Another structure of this formula, a measured one (COD 4000425) in space group P4mm, lies 75 meV per atom below the crystal.", "The V ions lie on a symmetry axis and, by a rough count from the net moment, may have their d level partly filled, and no run started from a Jahn–Teller distortion that alternates from ion to ion. So r²SCAN+U could have missed a gap that needs such a distortion, or an order of the orbitals or charges.", "The electrons with a U may settle in several states, and this is the lowest that a search found in this cell.", "The crystal comes out as a metal with its U, which suits insulators: a U favours moments, and an order of charges or orbitals that would open a gap can be missed."]}, "run_times": {"this_property": ["Our DFT code, r²SCAN+U single point with density of states (5 atoms, 9×9×9 k-mesh, 17×17×17 k-mesh for the density of states, spin-polarised): 18 s on 4 vCPUs (AMD EPYC)."]}}